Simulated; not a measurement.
{"formula": "K", "space_group": "Im-3m", "property": "sound speeds, the Debye temperature, and rough estimates of the thermal conductivity", "method": {"name": "Christoffel's equation for sound, starting from the crystal as relaxed in LAK", "program": "VASP 6.6.1", "run_in": "LAK", "by_quantity": ["Debye temperature, longitudinal speed of sound, transverse speed of sound: LAK, from the elastic constants"], "in_general": "The elastic constants, from strained cells in the ground state's own method, give the speeds and the Debye temperature. Cahill's model gives the conductivity of a glass, and Slack's formula a rough one for the crystal, with no scattering calculated and the anharmonicity guessed from Poisson's ratio. In our test on 51 measured crystals, with r²SCAN's elastic constants, Slack's was typically off by a factor of 2.6, either way. The ground state's own program gives the stresses. Our own scripts fit the elastic constants to them, and apply the published formulas."}, "values": {"longitudinal_sound_speed_of_a_polycrystal_in_km/s": 2.48, "shear_sound_speed_of_a_polycrystal_in_km/s": 1.21, "Debye_mean_of_the_sound_speeds_in_km/s": 1.29, "highest_sound_speed_in_any_direction_in_km/s": 2.83, "lowest_sound_speed_in_any_direction_in_km/s": 0.72, "acoustic_impedance_of_a_polycrystal_in_MRayl": 2.2, "Debye_temperature_from_the_elastic_constants_in_K": 92, "least_lattice_thermal_conductivity_at_300_K_by_Cahill's_model_in_W/(m_K)": 0.15, "lattice_thermal_conductivity_at_300_K_by_Slack's_formula_in_W/(m_K)": null}, "structure": {"cell": {"a": 5.276}, "sites": [["K", "2a", 0, 0, 0]], "relaxed_in": "LAK", "starting_structure": "a measured one from the Crystallography Open Database"}, "notes_on_the_results": {"notes": ["Sound, from the elastic constants by VASP's LAK: in a polycrystal 2.48 km/s lengthwise and 1.21 in shear, from a bulk modulus of 3.7 GPa, a shear modulus of 1.3 GPa and a density of 0.88 g/cm³. Its acoustic impedance is 2.2 MRayl.", "The three waves' speeds in km/s are 2.22, 1.68 and 1.68 along a. Over all directions they range from 0.72 to 2.83.", "Debye temperature: 92 K, from a mean speed of 1.29 km/s, which is over the single crystal's directions and weights the slowest waves most.", "Cahill's model gives 0.15 W/(m K) at 300 K for the conductivity that its lattice would have as a glass, which is roughly the least that it could have.", "In LAK it is a metal, whose electrons carry and scatter heat, so Slack's estimate is left out."]}, "run_times": {"this_calculation": ["The learned potential PET-OMat, finite-difference Hessian to precondition DFT's relaxation, 2 runs (1 atom): 1 s each on 4 vCPUs (AMD EPYC).", "VASP, LAK relaxation in a fixed cell for the elastic constants, 2 runs (1 atom, 18×18×18 k-mesh, 1 step): 5.0 to 5.5 min each on 4 vCPUs (Intel Xeon).", "Together these used 42 vCPU-minutes."]}}